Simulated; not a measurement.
{"formula": "Mg30FeAlO32", "space_group": "P4/mmm", "property": "magnetic ground state among collinear orders", "method": {"name": "r²SCAN+U (U = 2.5 eV on Fe)", "program": "dft", "known_error": "On oxides and halides with a U in our tests, it told rightly whether a magnet has a net moment or is an antiferromagnet in 158 of 184, missed measured ordered moments by 0.3 μB on average, and gave an order to 10 of 11 that really have none. Its competing phases and elements may have used any of our builds. Put on one zero, their energies agreed within 0.13 meV per atom in nine of ten, but about one magnetic run in fifty ended in another state."}, "notes": ["The moments are spins alone, and a site's is that within a sphere whose radius is about 0.4 of its atom's shortest bond.", "In our tests on oxides, the gap in r²SCAN with a U missed measured ones by 0.5 eV on average, and was about as often too wide as too narrow."], "caution": "Some of these results are doubtful; see the notes after them.", "values": {"magnetic_order": "ferromagnetic", "kind_of_order_is_decided_in_this_method": false, "net_moment_μB_per_formula_unit": 3.0, "magnetisation_T": 0.059, "site_moments_μB": {"Fe": 2.66}}, "structure": {"cell": {"a": 8.403, "c": 8.424}, "sites": [["Mg", "1a", 0, 0, 0], ["Mg", "1b", 0, 0, 0.5], ["Mg", "2e", 0, 0.5, 0.5], ["Mg", "2f", 0, 0.5, 0], ["Mg", "4j", 0.2511, 0.2511, 0], ["Mg", "4k", 0.25, 0.25, 0.5], ["Mg", "8s", 0.2504, 0, 0.2491], ["Mg", "8t", 0.2518, 0.5, 0.2467], ["Fe", "1c", 0.5, 0.5, 0], ["Al", "1d", 0.5, 0.5, 0.5], ["O", "2g", 0, 0, 0.2515], ["O", "2h", 0.5, 0.5, 0.2802], ["O", "4i", 0, 0.5, 0.2542], ["O", "4l", 0.2488, 0, 0], ["O", "4m", 0.2515, 0, 0.5], ["O", "4n", 0.2391, 0.5, 0], ["O", "4o", 0.2611, 0.5, 0.5], ["O", "8r", 0.2505, 0.2505, 0.2504]], "relaxed_in": "r²SCAN+U (U = 2.5 eV on Fe)", "starting_structure": "a calculated one from the Materials Project"}, "ground_state": {"method": "r²SCAN+U", "program": "dft", "energy_above_hull_meV_per_atom": 40}, "notes_on_the_results": {"notes": ["The lowest calculated mixture of competing phases rests on the fitted energy of Fe, with which that metal's compounds are usually off by 0.1 eV for each of its atoms, and seldom by over 0.3. Alloys and other metal-rich compounds of Fe are left out in r²SCAN+U, and one of them might lower the mixture.", "The magnetic order is undecided, since the lowest states are too close to rank with confidence. One of them has opposed spins and no net moment, and the values are for another. The spins lie 8.4 Å or more apart and hardly couple, so they would be paramagnetic at all but the lowest temperatures.", "This is the lowest state found from 11 collinear starts. With the full k-points, and relaxed only where that promised a gain, the best other state, in which the share of Fe–Fe pairs that are opposed is none at 8.40 Å and all at 8.42 Å, lies within 0.1 meV per Fe of it.", "The electrons with a U may settle in several states, and this is the lowest that a search found in this cell. The orbitals with a U have less symmetry than the starting structure, and the atoms were free to follow."]}}